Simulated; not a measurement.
{"formula": "Cr3Ta8O24", "space_group": "Pmm2", "property": "magnetic ground state among collinear orders", "method": {"name": "r²SCAN+U (U = 1 eV on Cr)", "program": "dft", "known_error": "On oxides and halides with a U in our tests, it told rightly whether a magnet has a net moment or is an antiferromagnet in 158 of 184, missed measured ordered moments by 0.3 μB on average, and gave an order to 10 of 11 that really have none. Its competing phases and elements may have used any of our builds. Put on one zero, their energies agreed within 0.13 meV per atom in nine of ten, but about one magnetic run in fifty ended in another state."}, "notes": ["The moments are spins alone, and a site's is that within a sphere whose radius is about 0.4 of its atom's shortest bond.", "A label such as Cr1 counts that element's sites, in the structure's order.", "The values with spin–orbit coupling rest on a further run, with no atom moved and the spins started along c. All the others leave it out.", "Moments that are too large can reverse the polarisation's sign, as they do in iron."], "caution": "Some of these results are doubtful; see the notes after them.", "values": {"magnetic_order": "ferrimagnetic", "kind_of_order_is_decided_in_this_method": false, "net_moment_μB_per_formula_unit": 2.97, "magnetisation_T": 0.085, "site_moments_μB": {"Cr1": -2.64, "Cr2": 2.33, "Cr3": 2.55, "Ta1": 0.06, "Ta2": 0.06, "Ta3": -0.05, "Ta4": -0.05}, "spin_polarisation_at_fermi_level_percent": -1, "with_spin_orbit": {"sizes_of_spin_moments_μB": {"Cr": {"from": 2.33, "to": 2.63}}, "net_spin_moment_μB_per_formula_unit": 3.0}, "without_it_on_the_same_k_points": {"sizes_of_spin_moments_μB": {"Cr": {"from": 2.33, "to": 2.64}}, "net_spin_moment_μB_per_formula_unit": 3.0}, "list_of_orders": [{"order": "the ground state's order (spins opposed in none of the Cr2–Cr3 pairs at 4.72 Å, all of the Cr1–Cr2 pairs at 5.61 Å and all of the Cr1–Cr3 pairs at 5.65 Å)", "energy_meV_per_magnetic_atom": -7.6}, {"order": "spins opposed in none of the Cr2–Cr3 pairs at 4.72 Å, all of the Cr1–Cr2 pairs at 5.61 Å and half of the Cr1–Cr3 pairs at 5.65 Å", "energy_meV_per_magnetic_atom": -6.0}, {"order": "spins opposed in all of the Cr2–Cr3 pairs at 4.72 Å, none of the Cr1–Cr2 pairs at 5.61 Å and half of the Cr1–Cr3 pairs at 5.65 Å", "energy_meV_per_magnetic_atom": -5.9}, {"order": "parallel spins", "energy_meV_per_magnetic_atom": 0}]}, "structure": {"cell": {"a": 6.675, "b": 6.674, "c": 9.111}, "sites": [["Cr", "1a", 0, 0, 0], ["Cr", "1b", 0, 0.5, 0.4947], ["Cr", "1c", 0.5, 0, 0.5003], ["Ta", "1a", 0, 0, 0.3335], ["Ta", "1a", 0, 0, 0.6669], ["Ta", "1b", 0, 0.5, 0.162], ["Ta", "1b", 0, 0.5, 0.8275], ["Ta", "1c", 0.5, 0, 0.1691], ["Ta", "1c", 0.5, 0, 0.8066], ["Ta", "1d", 0.5, 0.5, 0.3629], ["Ta", "1d", 0.5, 0.5, 0.9902], ["O", "2e", 0.1946, 0, 0.4986], ["O", "2e", 0.195, 0, 0.8309], ["O", "2e", 0.1983, 0, 0.168], ["O", "2f", 0.2853, 0.5, 0.484], ["O", "2f", 0.2876, 0.5, 0.8557], ["O", "2f", 0.3022, 0.5, 0.1665], ["O", "2g", 0, 0.2988, 0.3279], ["O", "2g", 0, 0.301, 0.6659], ["O", "2g", 0, 0.3025, 0.0017], ["O", "2h", 0.5, 0.1898, 0.6641], ["O", "2h", 0.5, 0.1968, 0.0038], ["O", "2h", 0.5, 0.197, 0.3265]], "relaxed_in": "r²SCAN+U (U = 1 eV on Cr)", "starting_structure": "a calculated one from the Materials Project"}, "ground_state": {"method": "r²SCAN+U", "program": "dft", "energy_above_hull_meV_per_atom": 51}, "notes_on_the_results": {"notes": ["By their coarse meshes of k-points, the list's energies can be several meV off.", "The polarisation is averaged over about 0.1 eV, and is negative since it favours the minority spin.", "The lowest calculated mixture of competing phases rests on the fitted energy of Cr, with which that metal's compounds are usually off by 0.1 eV for each of its atoms, and seldom by over 0.3. Alloys and other metal-rich compounds of Cr are left out in r²SCAN+U, and one of them might lower the mixture.", "The magnetic order is undecided, since the lowest states are too close to rank with confidence. One of them has opposed spins and no net moment, and the values are for another. Spins are parallel out to 4.72 Å, and opposed in all of the Cr1–Cr2 pairs at 5.61 Å and in all of the Cr1–Cr3 pairs at 5.65 Å.", "This is the lowest state found from 18 collinear starts. The list's distances and energies, per Cr, are from rougher runs with fewer k-points, on the structure relaxed from parallel spins. With the two compared states relaxed and with the full k-points, this state lies 6.1 meV per Cr below parallel spins. The list leaves out further states, from −5.3 up.", "The electrons with a U may settle in several states, and this is the lowest that a search found in this cell.", "The ground state's Fermi level lies about 0.6 eV above a gap of about 1.3 eV, with 1 electron between them for every 35 atoms.", "The crystal comes out as a metal with its U, which suits insulators: a U favours moments, and an order of charges or orbitals that would open a gap can be missed."]}}